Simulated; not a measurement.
{"formula": "SiC", "space_group": "P6_3mc", "property": "large polarons", "method": {"name": "r²SCAN, by Fröhlich's model and Feynman's solution of it, from the band masses, the Born charges and the vibrations at Γ", "program": "dft", "known_error": "In our tests on six simple semiconductors and halides, the electrons' coupling lay within 20% of the value that follows from measurements in five (listed by Devreese, arXiv:cond-mat/0004497) and was half of it in CuCl (whose measured phonon we took from memory), and holes, edges of d or f bands and compounds of Pb, Bi or Po weren't tested."}, "notes": ["Masses are in electron masses, at the polar phonons' energy from each band edge, and α is the Fröhlich coupling. The model leaves out short-range forces, which can trap a carrier whatever its α.", "The remaining notes are on the crystal's structure and ground state.", "The gap in r²SCAN is typically 20 to 30% too narrow, by our tests."], "caution": "The crystal's structure or ground state is in some doubt; see the notes after the results.", "structure": {"cell": {"a": 3.078, "c": 40.289}, "sites": [["Si", "2a", 0, 0, 0], ["Si", "2a", 0, 0, 0.125], ["Si", "2a", 0, 0, 0.2501], ["Si", "2b", "1/3", "2/3", 0.0625], ["Si", "2b", "1/3", "2/3", 0.3125], ["Si", "2b", "1/3", "2/3", 0.4376], ["Si", "2b", "1/3", "2/3", 0.6876], ["Si", "2b", "1/3", "2/3", 0.8751], ["C", "2a", 0, 0, 0.0469], ["C", "2a", 0, 0, 0.1719], ["C", "2a", 0, 0, 0.297], ["C", "2b", "1/3", "2/3", 0.1095], ["C", "2b", "1/3", "2/3", 0.3594], ["C", "2b", "1/3", "2/3", 0.4844], ["C", "2b", "1/3", "2/3", 0.7346], ["C", "2b", "1/3", "2/3", 0.9221]], "relaxed_in": "r²SCAN", "starting_structure": "a calculated one from the Materials Project"}, "values": {"electron_frohlich_coupling": 0.372, "electron_polaron_binding_meV": 45, "electron_polaron_mass_m_e": 0.51, "hole_frohlich_coupling": null, "hole_polaron_binding_meV": null, "hole_polaron_mass_m_e": null, "mean_longitudinal_polar_phonon_meV": 121}, "ground_state": {"method": "r²SCAN", "program": "dft", "energy_above_hull_meV_per_atom": 0, "magnetic_order": "none"}, "notes_on_the_results": {"notes": ["ε∞ is 6.61 and ε₀ is 9.94, and 1/ε∞ − 1/ε₀, as a mean over directions, is 0.0506. The longitudinal polar modes that screen most lie at about 121 meV.", "Electrons, at M: the conductivity mass is 0.48, and α uses ⟨√m⟩² = 0.48. Summed over the polar modes, α is 0.37, and with a mean phonon of 121 meV the length √(ħ/2mω) is 8.1 Å. The polaron is bound by 45.2 meV, and its mass is 0.51. With the band's anisotropy, the coupling adds to the polaron's mass, to first order, as α = 0.42 would in a round band. By direction and band, the masses run from about 0.24 to 0.85 or more, so one mass stands for them only roughly.", "Holes, at Γ: the conductivity mass is 1.6, and α uses ⟨√m⟩² = 1.5, over 3 bands. Summed over the polar modes, α is 0.66, and with a mean phonon of 121 meV the length √(ħ/2mω) is 4.6 Å. That is only a few atomic spacings, so the model's values are rough. The polaron is bound by 80.2 meV, and its mass is 1.8. With the band's anisotropy, the coupling adds to the polaron's mass, to first order, as α = 0.75 would in a round band. By direction and band, the masses run from about 0.20 to 12 or more, so one mass stands for them only roughly. The band is no ellipsoid, and by a rough estimate its warping could change the polaron's mass by a tenth to a fifth. None of these numbers for the holes counts as a value, since in some directions their band turns back short of the energy at which its mass is fitted, so that the fitted masses jump from one direction to the next.", "Each band within 0.12 eV of an edge is calculated out to 0.4 Å⁻¹ from it, and interpolated smoothly between the calculated directions. The conductivity mass is from the carriers' mean squared speed in those bands, by Boltzmann's weights. Their kT is set to two fifths of the phonons' energy, so that a parabolic band's current would be carried at that energy.", "For the coupling and the range of masses, a band is taken as a parabola in each direction, which understates α and the polaron's mass where it flattens further out. Where it doesn't reach the phonons' energy, the parabola is fitted where it comes nearest to that, and is rough. In the coupling, a split-off band counts by its Boltzmann factor at 300 K, or is left out if it's over 0.04 eV away and flat in some direction. A polaron's mass is the conductivity mass times the factor that Feynman's whole solution gives for the ellipsoid that best fits its band.", "The remaining notes are on the crystal's structure and ground state.", "One structure of this formula that might lie lower, SiC (a second form in space group R3m, with 98 atoms in its primitive cell), went uncalculated, so the energy above the hull may be too low."]}, "run_times": {"this_property": ["r²SCAN DFPT Γ-point phonons, permittivity and Born charges with their ground state (32 atoms, 64 k-points, 64-point k-mesh for the density and further k-points of its own for the field's response): 94 s on 16 vCPUs (AMD EPYC).", "r²SCAN single point with band energies, 2 runs (32 atoms, 64 k-points): 12 s (bands at 42 k-points) and 13 s (bands at 49 k-points) on 16 vCPUs (AMD EPYC).", "Together these used 32 vCPU-minutes."]}}